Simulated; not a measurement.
{"series": "A radical breaks one of a surface atom's bonds (the etchant: F; the surface: Si(100)-(2×1), with one F on each dimer atom; the site: 1; the atom's end groups at first: F; the atom that the radical attacks: the reacting one; the kind of bond: one to the solid; the earlier steps' gas: F₂)", "what_changes": "the number of earlier steps on that atom, and where an atom has unlike bonds the one that breaks", "about": "These values are gathered from the members' own records, and the series may have further members that aren't given here. A pair of members is compared in the methods that have both. The methods disagree on it if two put it in opposite orders, each by more than any stated margin, and it's otherwise too close to tell if one is within that margin. Signs are counted likewise. A percentage is null where the mean size is within the margin. Agreement between methods doesn't show that they're right.", "quantities": [{"quantity": "the largest rise on the whole way from the reactants to the products, any desorption included, in eV"}, {"quantity": "the reaction energy, in eV", "methods_and_checks": ["Plane-wave PAW DFT on slabs in the DFT code, with no zero-point terms. A learned potential proposed the structures, r²SCAN+rVV10 converged them, and any other method is a single point on those. For five abstractions of H from silanes and germane by H or Br atoms in the gas, whose measured activation energies are 0.03 to 0.22 eV, r²SCAN+rVV10 and HSE06-D3(BJ) gave no barrier, and CCSD(T) on r²SCAN+rVV10's paths was 67% too low, so all missed our mark. The highest step of one atom's removal didn't predict the measured activation energies of eight whole etches of Si and SiO₂, and missed our mark. Three of those, all by halogens or their atoms, had a stage for which no path to a stable product was found, and the other five were off by 0.8 eV on average (about 80%). RPBE has no dispersion term, so can put a state that dispersion binds, as it does a large adsorbed molecule, far too high. The methods' agreement is therefore also counted without it. A value “on a cluster” is a hybrid's on the slab, corrected to the named method on a cluster that is cut from it, and so isn't independent of that hybrid's."], "agreement": {"margin": 0.03, "all methods but CCSD(T) on a cluster and RPBE and ωB97M-V on a cluster": {"on_each_pair's_order": {"agree": 5, "disagree": 0, "too_close_to_tell": 1}}, "all methods": {"on_each_pair's_order": {"agree": 5, "disagree": 0, "too_close_to_tell": 1}}, "HSE06-D3(BJ) against r²SCAN+rVV10": {"on_each_pair's_order": {"agree": 5, "disagree": 0, "too_close_to_tell": 1}, "mean_difference": 0.205, "mean_absolute_difference_as_percent_of_the_mean_size": 5.0}, "rev-vdW-DF2 against r²SCAN+rVV10": {"on_each_pair's_order": {"agree": 6, "disagree": 0}, "mean_difference": -0.115, "mean_absolute_difference_as_percent_of_the_mean_size": 2.8}, "CCSD(T) on a cluster against r²SCAN+rVV10": {"on_each_pair's_order": {"agree": 6, "disagree": 0}, "mean_difference": 0.085, "mean_absolute_difference_as_percent_of_the_mean_size": 4.1}, "RPBE against r²SCAN+rVV10": {"on_each_pair's_order": {"agree": 6, "disagree": 0}, "mean_difference": 0.12, "mean_absolute_difference_as_percent_of_the_mean_size": 12.7}, "ωB97M-V on a cluster against r²SCAN+rVV10": {"on_each_pair's_order": {"agree": 6, "disagree": 0}, "mean_difference": 0.095, "mean_absolute_difference_as_percent_of_the_mean_size": 2.6}}}]}